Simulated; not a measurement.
{"formula": "Sr2SnS3F2", "space_group": "Pnma", "property": "relaxed structure and ground state", "method": {"name": "BLYP", "program": "dft", "in_general": "The crystal is relaxed with density functional theory in a plane-wave PAW code, using BLYP, a GGA functional, with spin. DFT starts from a learned potential's guess (PET-MAD or PET-OMat) where that lies near the starting structure, and from the starting structure too where the guess goes far. A few collinear magnetic orders are tried wherever a moment survives, and the relaxation keeps the starting symmetry unless such an order lowers it. All this is at 0 K, for perfectly ordered crystals, without zero-point energy, spin–orbit coupling, a Hubbard U or long-range dispersion forces."}, "structure": {"cell": {"a": 6.122, "b": 19.371, "c": 6.156}, "sites": [["Sr", "8d", 0.2474, 0.0724, -0.001], ["Sn", "4c", 0.3368, 0.25, 0.5714], ["S", "4c", 0.2433, 0.25, -0.031], ["S", "8d", 0.2566, 0.6327, -0.0167], ["F", "8d", 0.0011, 0.5003, 0.252]], "relaxed_in": "BLYP", "starting_structure": "a measured one from the Crystallography Open Database", "before_relaxation": {"space_group": "Pnma", "cell": {"a": 5.936, "b": 18.842, "c": 5.949}, "sites": [["Sr", "8d", 0.247, 0.0736, 0.002], ["Sn", "4c", 0.335, 0.25, 0.553], ["S", "4c", 0.245, 0.25, 0.001], ["S", "8d", 0.246, 0.6338, 0.006], ["F", "8d", 0.027, 0.503, 0.232]]}}, "values": {"volume_Å3_per_atom": 22.81, "density_g_per_cm3": 3.9, "formation_energy_eV_per_atom": -2.233, "band_gap_eV": 1.87, "least_direct_gap_eV": 1.87, "magnetic_order": "none"}, "measured": ["Measured at an unlisted temperature: a = 5.936 Å, b = 18.842 Å and c = 5.949 Å (Inorganic Chemistry 45, 917, 2006; COD 4343867). The relaxed volume is 9.7% larger. In the measured cell, the relaxed fractional coordinates put every atom within 0.21 Å of its measured place."], "notes_on_the_results": {"notes": ["Relaxed Sr₂SnS₃F₂: space group Pnma, 32 atoms in the primitive cell, 22.81 Å³ per atom, 3.90 g/cm³", "Neighbours: Sr has 4 F (3 at 2.58 and 1 at 2.60 Å) and 5 S at 3.20 to 3.45 Å [1 more S at 3.97 Å]. Sn has 4 S (2 at 2.40, 1 at 2.50 and 1 at 2.51 Å) [SnS₄, with angles of 100, 102, 109 and 142°]. S1 has 2 Sn at 2.50 and 2.51 Å (97° apart) and 2 Sr at 3.45 Å. S2 has 1 Sn at 2.40 Å and 4 Sr at 3.20 to 3.38 Å. F has 4 Sr (3 at 2.58 and 1 at 2.60 Å). The shortest Sn–Sn distance is 3.77 Å.", "DFT ends in this structure both from the starting structure and from a learned potential's guess.", "Formation energy: −2.233 eV per atom, from fcc Sr (space group Fm-3m), grey Sn (space group Fd-3m), orthorhombic S₈ (space group Fddd) and F₂ molecules.", "Magnetism: no moments survive from a start with parallel spins.", "Band gap (BLYP): 1.87 eV, direct, at Γ."]}, "run_times": {"this_calculation": ["The learned potential PET-MAD, first guess at the structure, which DFT may not use (32 atoms): 13 s on 4 vCPUs (Intel Xeon).", "BLYP single point, 3 runs (32 atoms): from 25 s (50 k-points) to 29 s (16 k-points, spin-polarised) on 4 vCPUs (AMD EPYC), summing to 82 s.", "BLYP relaxation (32 atoms, 16 k-points, 7 steps): 11 s on 16 vCPUs (AMD EPYC).", "BLYP relaxation (32 atoms, 12 k-points, 5 steps): 22 s on 4 vCPUs (AMD EPYC).", "BLYP single point with band energies (32 atoms, 12 k-points, bands at 48 k-points): 28 s on 16 vCPUs (Intel Xeon).", "BLYP single point with band energies (32 atoms, 12 k-points, bands at 4 k-points): 16 s on 4 vCPUs (AMD EPYC).", "Together these used 19 vCPU-minutes."]}}